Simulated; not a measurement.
{"fragment": "Al(N(CH3)2)Cp", "formula": "AlC7H11N", "abbreviations": {"Cp": "cyclopentadienyl, C5H5"}, "face": "θ-CuAl₂(001)", "about": "Part of a network of reactions for the thermal atomic layer deposition of CuAl2 on itself. The slab was cut from the crystal at rev-vdW-DF2's lattice (a = 6.044, c = 4.870 Å), and is 7.1 Å thick, with its lowest 55% of atoms held and Al outermost. In rev-vdW-DF2 it had the lowest surface energy of 29 endings of 9 low-index faces that aren't polar, each in its smallest cell, at chemical potentials midway between those of the film's equilibria with its two neighbouring solids. In rev-vdW-DF2's tests of this slab with Cl, CO and an adatom, a finer k-mesh than the energies' moved an energy of adsorption by up to 0.07 eV (5.8%), a wider cell (where the site was the same) by 0.02 eV (1.8%), and more held layers by 0.10 eV (8.0%), where the percentages are of those energies' mean size. The film is taken to be this form of the crystal, though it may grow in another, or be amorphous.", "method": "Plane-wave PAW DFT. rev-vdW-DF2 made the structures and vibrations, from starts that learned potentials proposed, and r²SCAN+rVV10, optB88-vdW and RPBE are single points on those structures. optB88-vdW is close kin to rev-vdW-DF2, so their agreement shows little, and RPBE has no dispersion, so it binds large fragments too weakly. A star marks what is adsorbed. Each fragment is alone in its cell on a clean face, where a film that grows is crowded and rough. Energies are electronic, with no zero-point energy unless they say so. The slab is Al64Cu24, with its lowest 48 atoms held, in a cell of 1.46 nm² by 25 Å, with a dipole correction. Its k-mesh is 3×3 for structures and 3×3 for energies, which are extrapolated from a Gaussian smearing of 0.2 eV. Each energy had a search for lower electronic states. rev-vdW-DF2's also tested for a magnet, and the other methods have spin only where it found one. Free molecules and solids were relaxed in rev-vdW-DF2 too, in cells and meshes of their own, and each method has one cutoff for them and the slab. Atoms count as bonded within 1.22 times the sum of their covalent radii plus 0.1 Å, and hollows of different stacking aren't told apart. Wavenumbers are with the slab held still, so by the reduced mass the stretch of a bond to one of its atoms is too low, by up to about half where that atom is much the lighter.", "search": "The learned potential PET-MAD relaxed 112 starts, which were made by docking it at random sites. It then tried 96 changes to the lowest. Another learned potential relaxed 144 more starts. DFT relaxed 5 of the proposed structures.", "known_errors": ["Against 9 binding energies of H, O and small molecules on Ru, Rh and Ir, derived from measurements, the mean absolute error was 0.33 eV (29% of the mean size) in rev-vdW-DF2, 0.49 (43%) in r²SCAN+rVV10, 0.33 (29%) in optB88-vdW and 0.29 (25%) in RPBE. In rev-vdW-DF2, all of them were too strong. RPBE's error is mostly that of NH₃ and two alkanes, which it binds too weakly or not at all. In rev-vdW-DF2, 7 differences between them of over 0.2 eV (0.61 on average) were 25% off, and 100% had the right sign. So rev-vdW-DF2 missed our pass mark (0.2 eV and 25%, with differences under 50% off and 85% right in sign). Trends between faces are barely tested. No measured case had a halogen, a precursor or a large ligand, or was on Mo or a compound.", "In all 26 whole reactions that were checked against tabulated enthalpies (of metal halides, carbonyls and RuO₄), all four methods put the way from the gaseous precursor to the film too far uphill, by a mean 1.6 to 1.9 eV a molecule (47% to 57% of the mean size). Their spread doesn't show this error, and how it's shared among the steps is unknown.", "A random 75 early fragments were searched again, about three times as hard and from another seed. In rev-vdW-DF2 that found a state over 0.1 eV lower (3% of a mean formation energy) in 6 of them, by at most 0.8 eV. The larger ones among them had had about 50 to 65 starts on PET-MAD, where later ones have 112."], "first_starts_that_became_something_else_on_PET-MAD": {"Al(N(CH3)2)* + (Cp)*": 1}, "formation_energy_eV": {"reaction": "Al(solid) + 7 CH4(g) + NH3(g) → Al(N(CH3)2)(Cp)* + 10 H2(g)", "rev-vdW-DF2": 5.76, "r²SCAN+rVV10": 6.73, "optB88-vdW": 5.41, "RPBE": 8.01, "range": "2.60 eV, 40% of their mean size (1.32 eV without RPBE)", "signs": "agree"}, "in_rev-vdW-DF2": {"bonded": "Al to 3 Al; N to 1 Al", "bonds_to_the_slab_Å": {"Al1–Al(s)": [2.57, 2.59, 3.08], "N6–Al(s)": [2.02]}, "own_bonds_Å": {"Al1–N6": 1.98, "C2–N6": 1.48, "N6–C7": 1.48, "C11–C13": 1.42, "C13–C15": 1.39, "Al1–C17": 2.08, "C15–C17": 1.45, "C11–C19": 1.39, "C17–C19": 1.46}, "bader_charge_e": 0.03, "bader_charges_e": {"Al1": 1.69, "C2": 0.28, "N6": -1.49, "C7": 0.28, "C11": -0.08, "C13": -0.05, "C15": -0.1, "C17": -0.51, "C19": -0.12}, "work_function_eV": {"clean": 4.06, "with_it": 3.83}, "largest_move_of_a_slab_atom_Å": 0.67, "poses_and_their_eV_above_it_on_the_structures_mesh": [["Al to 3 Al; N to 1 Al", 0.0], ["Al to 4 Al and 1 Cu; N to 1 Al; C to 1 Al (×2)", 0.45], ["Al to 4 Al and 1 Cu; N to 1 Al; C to 1 Al (×3)", 0.59]], "structure_Å": "Al1 0.00 0.00 2.07; C2 2.61 -0.94 2.96; H3 2.40 -0.75 4.03; H4 2.97 -0.01 2.50; H5 3.41 -1.70 2.90; N6 1.38 -1.41 2.27; C7 0.88 -2.61 2.98; H8 0.66 -2.37 4.03; H9 -0.05 -2.97 2.50; H10 1.63 -3.42 2.95; C11 -1.33 2.77 3.22; H12 -1.94 3.58 2.82; C13 0.02 2.88 3.66; H14 0.62 3.78 3.62; C15 0.44 1.64 4.12; H16 1.41 1.41 4.56; C17 -0.64 0.68 3.93; H18 -0.78 -0.21 4.54; C19 -1.76 1.45 3.39; H20 -2.75 1.05 3.19; Al(s) -1.57 -1.13 0.34; Al(s) 1.03 1.53 0.29; Al(s) 1.77 -1.81 0.33"}, "run_times": ["a search for a fragment's poses with the learned potential PET-MAD (108 atoms): 818 s on 16 vCPUs (AMD EPYC).", "relaxations with a learned potential, and not DFT (108 atoms): 34 s on one shared H100.", "rev-vdW-DF2 relaxation of a slab, 6 runs (88 to 108 atoms): 45 to 1,553 s each on 16 vCPUs (AMD EPYC, Intel Xeon).", "rev-vdW-DF2 single point on a slab, with a search for lower electronic states, 3 runs (88 to 108 atoms): 29 to 279 s each on 16 vCPUs (AMD EPYC).", "r²SCAN+rVV10 single point on a slab, with a search for lower electronic states, 2 runs (88 to 108 atoms): 112 to 250 s each on 16 vCPUs (AMD EPYC, Intel Xeon).", "optB88-vdW single point on a slab, with a search for lower electronic states, 2 runs (88 to 108 atoms): 32 to 62 s each on 16 vCPUs (AMD EPYC).", "RPBE single point on a slab, with a search for lower electronic states, 2 runs (88 to 108 atoms): 34 to 44 s each on 16 vCPUs (AMD EPYC).", "rev-vdW-DF2 force constants of an adsorbate by finite differences in the DFT code, 4 runs (108 atoms): 807 to 1,927 s each on 16 vCPUs (AMD EPYC, Intel Xeon)."]}